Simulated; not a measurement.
{"material": "amorphous Mo₅₀Si₃₂Ta₁₈", "nominal_atomic_percent": {"Mo": 50.0, "Si": 32.0, "Ta": 18.0}, "how_its_cells_were_made": "The learned potential PET-MAD-S 1.6 cooled 6 melts of about 100 atoms (starting temperature 2600 to 2900 K) at 29 to 32 K/ps, with its pressure corrected to DFT's, to 45% of their starting temperature, and then to 300 K in a few ps. VASP, in r²SCAN at one k-point, without spin, then relaxed each glass's atoms and volume at 0 K. So fast a quench leaves more disorder than a real glass has, and the composition may really crystallise or unmix.", "cell": "Number 1 of 6. One cell's values scatter about the glass's.", "atoms_in_the_cell": {"Mo": 50, "Si": 32, "Ta": 18}, "structure": {"method": "A learned potential's quench, relaxed in r²SCAN by VASP.", "cubic_cell_side_angstrom": 11.543, "positions_angstrom": {"Mo": [[11.31, 10.79, 10.42], [10.54, 2.25, 9.67], [7.68, 1.94, 9.86], [8.34, 4.49, 10.37], [4.06, 4.18, 2.65], [2.0, 0.88, 9.89], [4.25, 11.16, 0.17], [8.78, 4.59, 1.94], [8.97, 5.88, 6.35], [6.78, 3.89, 3.34], [8.99, 1.94, 2.63], [7.51, 6.08, 8.53], [4.32, 6.44, 11.49], [8.68, 8.89, 10.0], [7.31, 2.55, 5.85], [6.5, 10.87, 2.17], [8.88, 6.96, 1.05], [3.26, 6.67, 3.0], [5.57, 8.41, 4.05], [2.02, 9.4, 10.94], [1.38, 9.07, 2.45], [0.3, 6.36, 2.1], [7.7, 6.31, 4.1], [11.2, 3.54, 2.87], [8.85, 8.69, 5.3], [3.23, 4.89, 5.64], [1.42, 7.08, 4.77], [10.38, 1.92, 4.98], [3.37, 11.38, 3.01], [10.57, 9.85, 7.66], [0.18, 7.93, 8.99], [8.87, 1.18, 7.38], [1.99, 4.55, 1.01], [3.17, 0.6, 7.39], [11.04, 10.65, 1.52], [4.58, 2.75, 7.25], [5.06, 1.76, 2.45], [3.66, 3.91, 10.06], [4.19, 5.65, 8.24], [11.26, 8.11, 0.17], [3.29, 2.1, 0.51], [10.36, 6.32, 4.1], [1.77, 9.0, 6.59], [5.87, 8.03, 8.93], [6.52, 8.84, 0.44], [11.49, 9.47, 4.71], [3.1, 8.13, 8.73], [4.06, 7.37, 6.14], [0.18, 4.59, 5.73], [5.01, 9.84, 7.05]], "Si": [[10.85, 2.83, 7.25], [6.98, 10.32, 4.76], [3.83, 10.64, 9.25], [10.35, 8.44, 2.69], [7.75, 8.58, 2.83], [6.06, 3.94, 9.12], [9.23, 2.77, 0.29], [1.18, 3.36, 10.37], [7.05, 1.11, 3.9], [5.23, 5.81, 4.31], [4.95, 3.05, 4.81], [6.71, 7.64, 6.38], [6.32, 1.17, 0.35], [2.02, 2.43, 2.54], [2.23, 11.13, 5.22], [8.99, 9.41, 0.88], [1.43, 10.31, 8.63], [6.22, 0.78, 7.59], [1.85, 11.41, 0.97], [9.78, 11.12, 5.71], [4.46, 8.88, 10.73], [11.07, 7.4, 6.43], [3.15, 9.06, 4.35], [8.57, 3.7, 7.95], [9.74, 6.69, 10.15], [1.66, 4.73, 3.65], [9.15, 7.84, 7.82], [1.71, 6.26, 7.33], [9.17, 11.33, 9.32], [9.16, 4.03, 4.51], [2.13, 7.26, 0.79], [6.85, 6.51, 10.92]], "Ta": [[1.8, 5.97, 10.04], [9.11, 10.89, 3.26], [1.92, 3.51, 7.89], [0.14, 1.84, 0.7], [4.92, 0.35, 5.19], [6.45, 10.74, 9.86], [5.85, 3.88, 0.35], [0.45, 0.53, 6.93], [6.11, 6.43, 1.92], [4.07, 8.94, 1.75], [7.72, 10.08, 7.37], [8.86, 0.3, 0.25], [0.51, 0.53, 3.52], [10.89, 4.81, 0.03], [10.97, 5.14, 8.45], [4.85, 1.6, 9.74], [2.4, 2.28, 5.05], [6.24, 4.86, 6.47]]}}, "density": {"method": "The volume that VASP's r²SCAN gave after the learned potential's quench.", "known_error": "Against 31 measured amorphous metals it was 3% high on average, and its root-mean-square error in a change was 9%.", "g_per_cm3": 9.67}, "resistivity": {"method": "Calculated by the Kubo–Greenwood formula, in r²SCAN without spin, by our plane-wave PAW DFT code, at 500 eV on a shifted 3×3×3 mesh. The formula's delta function is broadened to a half-width of 0.1 eV at 1/e of its height. The conductivity is averaged over the axes. The structure is VASP's relaxed one, with no thermal motion, so the temperature enters only by the Fermi function. Spin–orbit coupling, localisation beyond the cell, and a real sample's impurities, voids and surfaces are left out.", "known_error": "It narrowly missed our bar on 93 measured amorphous metals with under 40% of Mn, Fe and Co. It was about 10% low on average, and the root-mean-square error of the logarithm was 26% (32% among films), against 53% for one constant. By a split made afterwards, the 71 that are based on transition metals give 21% against 28%, with 83% of clearly different pairs in the right order, where our bar is 85%. All ten that measure over 300 µΩ cm came out at 0.4 to 0.7 of that. Only one of the 93 held nitrogen, and none was a boride or phosphide of an early transition metal.", "cautions": ["Some of these results are doubtful; see the notes after them."], "at_300_k_microohm_cm": 173.0, "at_other_broadenings_microohm_cm": {"0.05 eV": 191.0, "0.2 eV": 165.0, "0.4 eV": 156.0}, "notes_on_the_results": {"cautions": ["In this cell, the program found no broadening at which the conductivity is level at 300 K.", "Among the checked alloys that were calculated at 100 to 200 µΩ cm, one constant did as well as this method (22%), so a small difference from another such alloy may not be real."]}}, "density_of_states": {"method": "Our sums over the same levels, in r²SCAN without spin, by our plane-wave PAW DFT code, each broadened by exp(−x²/s²) with s = 0.15 eV, and counting both spins.", "known_error": "It wasn't checked against measurements. A measured Sommerfeld coefficient is larger than the bare one, by the electrons' coupling to vibrations and spins.", "at_the_fermi_level_per_ev_and_atom": 0.55}, "run_times": ["r²SCAN ground state and Kubo–Greenwood sums in our DFT code (100 atoms): 188 s on 16 vCPUs (AMD EPYC)."]}